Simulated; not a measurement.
{"formula": "BaTa2S6", "space_group": "C2/m", "property": "spin–orbit splittings at the band edges", "method": {"name": "r²SCAN with spin–orbit coupling", "program": "dft", "known_error": "In our tests on 11 semiconductors with no atom heavier than tellurium, r²SCAN's split-off energies were typically 5% under the measured ones (in Carrier and Wei, arXiv:cond-mat/0403409), while its gaps are usually too narrow, and its spin splittings have had only one test against measurement (Sakano et al., arXiv:1205.3005)."}, "notes": ["The bands, and so the gap, were made self-consistent with spin–orbit coupling, with no atom moved.", "The crystal has an inversion, which with time reversal keeps every level twofold, so no band's spins are split.", "Coordinates of k are in the reciprocal axes of the conventional cell.", "The remaining notes are on the crystal's structure and ground state.", "The gap in r²SCAN+rVV10 is typically 20 to 30% too narrow, by our tests."], "structure": {"cell": {"a": 11.605, "b": 4.714, "c": 9.308, "beta": 110.54}, "sites": [["Ba", "2a", 0, 0, 0], ["Ta", "4i", 0.1742, 0, 0.6173], ["S", "4i", -0.0038, 0, 0.6685], ["S", "4i", 0.3126, 0, 0.451], ["S", "4i", 0.3105, 0, 0.861]], "relaxed_in": "r²SCAN+rVV10", "starting_structure": "a calculated one from the Alexandria database"}, "values": {"r²SCAN_gap_without_the_coupling_eV": 1.45, "r²SCAN_gap_with_the_coupling_eV": 1.44, "valence_top_at": "Γ", "conduction_bottom_at": "near k = (0.83, 0, 0.25)", "valence_spin_splitting_meV": 0, "valence_spin_splitting_coefficient_α_eV_Å": 0, "conduction_spin_splitting_meV": 0, "conduction_spin_splitting_coefficient_α_eV_Å": 0}, "ground_state": {"method": "r²SCAN+rVV10", "program": "dft", "energy_above_hull_meV_per_atom": 123, "magnetic_order": "none"}, "notes_on_the_results": {"notes": ["Without the coupling, neither edge is a threefold level that lies clear of the other bands, so no split-off energy is given."]}, "run_times": {"this_property": ["r²SCAN single point, 2 runs (9 atoms): 7 s (48 k-points) and 18 s (180 k-points) on 4 vCPUs (AMD EPYC).", "r²SCAN single point with band energies, 4 runs (9 atoms, 48 k-points): from 7 s (bands at 10 k-points) to 17 s (bands at 89 k-points) on 4 vCPUs (AMD EPYC), summing to 41 s.", "r²SCAN+SOC single point with band energies (9 atoms, 48 k-points, with a search for the band edges over many further k-points): 11 s on 16 vCPUs (AMD EPYC).", "Together these used 7.3 vCPU-minutes."]}}